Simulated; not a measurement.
{"formula": "TlAg3F7", "space_group": "Cm", "property": "magnetic ground state among collinear orders", "method": {"name": "r²SCAN", "program": "dft", "known_error": "On oxides and halides that come out as metals without a U in our tests, it told rightly whether a magnet has a net moment or is an antiferromagnet in 25 of 44, and gave moments to 32 of 38 that have no magnetic order. Its competing phases and elements may have used any of our builds. Put on one zero, their energies agreed within 0.13 meV per atom in nine of ten, but about one magnetic run in fifty ended in another state."}, "notes": ["The moments are spins alone, and a site's is that within a sphere whose radius is about 0.4 of its atom's shortest bond.", "A label such as Ag1 counts that element's sites, in the structure's order.", "The values with spin–orbit coupling rest on a further run, with no atom moved and the spins started along c. All the others leave it out.", "Without a U, r²SCAN can turn an insulating oxide or halide with moments into a metal.", "r²SCAN can give a metal moments that are too large, or that the real one lacks, and can choose the wrong order."], "caution": "Some of these results are doubtful; see the notes after them.", "structure": {"cell": {"a": 8.038, "b": 7.668, "c": 6.673, "beta": 127.16}, "sites": [["Tl", "2a", 0, 0, 0], ["Ag", "2a", 0.4961, 0, 0.0416], ["Ag", "4b", 0.4872, 0.2408, 0.5308], ["F", "2a", 0.0909, 0, 0.7247], ["F", "2a", 0.3556, 0, 0.2656], ["F", "2a", 0.6765, 0, 0.8744], ["F", "4b", 0.073, 0.2067, 0.272], ["F", "4b", 0.3807, 0.2594, 0.7737]], "relaxed_in": "r²SCAN", "starting_structure": "a calculated one from the Alexandria database"}, "values": {"magnetic_order": "ferromagnetic", "kind_of_order_is_decided_in_this_method": false, "net_moment_μB_per_formula_unit": 1.0, "magnetisation_T": 0.071, "site_moments_μB": {"Ag1": 0.1, "Ag2": 0.28, "F1": 0.1, "F2": 0.06, "F4": 0.04, "F5": 0.04}, "spin_polarisation_at_fermi_level_percent": -100, "whole_band_gap_of_the_insulating_spin_eV": 1.11, "with_spin_orbit": {"sizes_of_spin_moments_μB": {"Ag": {"from": 0.1, "to": 0.27}}, "net_spin_moment_μB_per_formula_unit": 0.96}, "without_it_on_the_same_k_points": {"sizes_of_spin_moments_μB": {"Ag": {"from": 0.1, "to": 0.28}}, "net_spin_moment_μB_per_formula_unit": 1.0}, "list_of_orders": [{"order": "parallel spins", "energy_meV_per_magnetic_atom": 0}, {"order": "spins opposed in none of the Ag2–Ag2 pairs at 3.69 Å, half at 4.02 Å and half at 5.32 Å", "energy_meV_per_magnetic_atom": 1.6}, {"order": "spins opposed in none of the Ag2–Ag2 pairs at 3.69 Å, none at 4.02 Å and all at 5.32 Å", "energy_meV_per_magnetic_atom": 2.6}, {"order": "spins opposed in none of the Ag2–Ag2 pairs at 3.69 Å, all at 4.02 Å and all at 5.32 Å", "energy_meV_per_magnetic_atom": 3.1}, {"order": "spins opposed in all of the Ag2–Ag2 pairs at 3.69 Å, all at 4.02 Å and all at 5.32 Å", "energy_meV_per_magnetic_atom": 50}]}, "ground_state": {"method": "r²SCAN", "program": "dft", "energy_above_hull_meV_per_atom": 34}, "notes_on_the_results": {"notes": ["By their coarse meshes of k-points, the list's energies can be several meV off.", "The polarisation is averaged over about 0.1 eV, and is negative since it favours the minority spin.", "The magnetic order is undecided, since the lowest states are too close to rank with confidence. One of them has opposed spins and no net moment, and the values are for another.", "This is the lowest state found from 12 collinear starts. The list's distances and energies, per magnetic atom, are from rougher runs with fewer k-points, on the structure relaxed from parallel spins. With the full k-points, and relaxed only where that promised a gain, the best other state of short period (spins opposed in none of the pairs at 3.69 Å, none at 4.02 Å and all at 5.32 Å) lies 2.6 meV per magnetic atom higher. An order that turns over less often, as with two layers up and two down, or unevenly, as with one spin in four, lies closer to parallel spins, at +1.6 meV per magnetic atom with the full k-points, but isn't counted as the best other state. The list leaves out further states, from +4.8 up. The atoms that count as magnetic here are 2/3 of the Ag.", "The ground state's Fermi level lies about 0.2 eV below a gap of about 0.6 eV, with 1 hole between them for every 11 atoms. It is a half-metal, with its gap in the majority spin."]}}